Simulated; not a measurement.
{"formula": "UOSeI", "space_group": "R3m", "property": "magnetic ground state among collinear orders", "method": {"name": "r²SCAN+rVV10", "program": "dft", "known_error": "On compounds of Ce, Yb and the actinides in our tests, it told rightly whether a magnet has a net moment or is an antiferromagnet in 29 of 41, and gave moments to 30 of 43 that have no magnetic order. Its competing phases and elements may have used any of our builds. Put on one zero, their energies agreed within 0.13 meV per atom in nine of ten, but about one magnetic run in fifty ended in another state."}, "notes": ["The moments are spins alone, and a site's is that within a sphere whose radius is about 0.4 of its atom's shortest bond.", "The values with spin–orbit coupling rest on a further run, with no atom moved and the spins started along c. All the others leave it out. A small change in an actinide's spin doesn't show that the coupling matters little.", "A partly filled 5f shell has several states in r²SCAN, and a calculation can end in one that is up to 0.1 eV per atom above the lowest, with another gap and another ranking of the magnetic orders.", "The moments on uranium are the spins alone, without the orbital moment, which opposes the spin and is usually as large or larger. The real moments on uranium, and their order, may be quite different, or they may vanish.", "r²SCAN puts the filled 5f levels of uranium too high and the empty ones too low, so the real gap may be much wider than r²SCAN's, as it was by 1.5 to 2 eV in our tests of three dioxides."], "caution": "Some of these results are doubtful; see the notes after them.", "values": {"magnetic_order": "ferromagnetic", "kind_of_order_is_decided_in_this_method": false, "net_moment_μB_per_formula_unit": 1.0, "magnetisation_T": 0.12, "site_moments_μB": {"U": 1.0, "O": -0.06, "Se": -0.13}, "with_spin_orbit": {"sizes_of_spin_moments_μB": {"U": 0.9}, "net_spin_moment_μB_per_formula_unit": 0.94}, "without_it_on_the_same_k_points": {"sizes_of_spin_moments_μB": {"U": 1.0}, "net_spin_moment_μB_per_formula_unit": 1.0}, "list_of_orders_from_another_structure_or_filling": [{"order": "spins opposed in 2/3 of the U–U pairs at 3.82 Å, 1/3 at 6.62 Å and 1/3 at 7.79 Å", "energy_meV_per_magnetic_atom": -71}, {"order": "spins opposed in 2/3 of the U–U pairs at 3.82 Å, 1/3 at 6.62 Å and half at 7.79 Å", "energy_meV_per_magnetic_atom": -71}, {"order": "spins opposed in 2/3 of the U–U pairs at 3.82 Å, 2/3 at 6.62 Å and 1/3 at 7.79 Å", "energy_meV_per_magnetic_atom": -70}, {"order": "spins opposed in 2/3 of the U–U pairs at 3.82 Å, 2/3 at 6.62 Å and 2/3 at 7.79 Å", "energy_meV_per_magnetic_atom": -70}, {"order": "parallel spins", "energy_meV_per_magnetic_atom": 0}]}, "structure": {"cell": {"a": 3.857, "c": 22.203}, "sites": [["U", "3a", 0, 0, 0], ["O", "3a", 0, 0, 0.3247], ["Se", "3a", 0, 0, 0.7479], ["I", "3a", 0, 0, 0.5573]], "relaxed_in": "r²SCAN+rVV10", "starting_structure": "a calculated one from the Alexandria database"}, "ground_state": {"method": "r²SCAN+rVV10", "program": "dft", "energy_above_hull_meV_per_atom": 97}, "notes_on_the_results": {"notes": ["By their coarse meshes of k-points, the list's energies can be several meV off.", "The magnetic order is undecided, since the lowest states are too close to rank with confidence. One of them has opposed spins and no net moment, and the values are for another.", "This is the lowest state found from eight collinear starts. The list's distances and energies, per U, are from rougher runs with fewer k-points, on the structure to which parallel spins first relaxed. With the two compared states relaxed and with the full k-points, the best other state lies 0.8 meV per U higher. The list leaves out further states, from −70 up.", "Parallel spins gain 96 meV per U by a distortion that changes the crystal's symmetry, to which an opposed order led, and the comparison allows for that. Much of that gain may come from another filling of the f orbitals, and not from the atoms' moves.", "A distortion to a lower symmetry shifts atoms by up to 0.03 Å, which is averaged out in the structure that is given. Before that averaging, U has 3 O (1 at 2.18, 1 at 2.23 and 1 at 2.29 Å).", "The list is from before parallel spins gained 96 meV per U, so its differences hold much of that gain, and aren't couplings of the spins."]}}